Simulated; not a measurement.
{"formula": "Ag2CdGeTe3Se", "space_group": "Cm", "property": "band gap", "method": {"name": "HSE06, without phonons or spin–orbit coupling, but for the values that name the coupling", "program": "dft", "known_error": "In our tests on 80 compounds of Cu or Ag, HSE06 missed the measured gap by 0.35 eV on average, and was usually too narrow."}, "notes": ["The change that spin–orbit coupling makes to the gap is from HSE06 made self-consistent with it.", "The remaining notes are on the crystal's structure and ground state.", "The ground state's two gaps alone don't show whether spin–orbit coupling has inverted the bands."], "values": {"band_gap_eV": 0.64, "gap_type": "direct", "valence_top_at": "Γ", "conduction_bottom_at": "Γ", "least_direct_gap_eV": 0.64, "band_gap_with_spin_orbit_eV": 0.47, "gap_type_with_spin_orbit": "indirect, but nearly direct", "least_direct_gap_with_spin_orbit_eV": 0.48}, "structure": {"cell": {"a": 8.714, "b": 8.848, "c": 7.561, "beta": 124.39}, "sites": [["Ag", "4b", 0, 0.2339, 0], ["Cd", "2a", 0.5094, 0, 0.4776], ["Ge", "2a", 0.0196, 0, 0.4802], ["Te", "2a", 0.6554, 0, 0.2217], ["Te", "4b", 0.1229, 0.234, 0.7317], ["Se", "2a", 0.1312, 0, 0.2537]], "relaxed_in": "r²SCAN+rVV10", "starting_structure": "a calculated one from the Open Quantum Materials Database"}, "ground_state": {"method": "r²SCAN+rVV10", "program": "dft", "energy_above_hull_meV_per_atom": 27, "band_gap_eV": 0.24, "band_gap_with_spin_orbit_eV": 0.13, "magnetic_order": "none"}, "run_times": {"this_property": ["HSE06 single point with band energies, 6 runs (8 atoms): from 23 s (3×3×3 k-mesh, bands at 3 k-points) to 58 s (75 k-points, bands at 5 k-points) on 16 vCPUs (AMD EPYC), summing to 4.0 min.", "HSE06 single point, 3 runs (8 atoms): from 24 s (3×3×3 k-mesh) to 3.2 min (75 k-points) on 16 vCPUs, summing to 4.6 min.", "HSE06+SOC single point with band energies, 5 runs (8 atoms, 45 k-points): from 4.0 min (bands at 3 k-points) to 7.0 min (bands at 9 k-points) on 32 vCPUs, summing to 26 min.", "Together these used 16 vCPU-hours."]}}